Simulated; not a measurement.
{"formula": "Ge", "space_group": "Fd-3m", "property": "point defect", "of": {"defect": "interstitial Li"}, "method": {"name": "HSE06 supercell at one k-point, with the atoms held where r²SCAN left them after a search in PBEsol, and corrected for its size", "program": "VASP 6.6.1, with our DFT code for the band gap and the permittivities, and pydefect 0.10.1 for the correction", "known_error": "This sort of defect wasn't checked systematically, but donors' levels deeper than 0.1 eV were 0.3 eV from measured ones on average, and anion vacancies' 0.5 eV."}, "notes": ["Charges from +1 to −1 were calculated, in a supercell of 68 atoms whose images lie 10.8 Å apart. There, at one mean-value k-point, away from Γ, VASP relaxed five defect structures with PBEsol, and then, with r²SCAN, the best at each charge that the defect held. A relaxation stops, often at its first step in the second functional, once it is predicted to gain under 4 meV more in the first or 8 meV in the second, and that gain is counted. One that runs out of steps may have up to 50 meV left. The size correction (after Kumagai and Oba) uses a static permittivity of 11.6.", "Only its likeliest places were calculated, so a lower one may have been missed. Only the nearest neighbours are listed, so longer bonds may be left out.", "A shallow level's depth isn't the hybrid's own, since the model takes its mass and permittivity from the study in r²SCAN."], "values": {"host_band_gap_eV": 1.42, "stable_charges": [1, 0], "transition_levels": [{"charges": "+1/0", "above_valence_band_eV": 1.4, "below_conduction_band_eV": 0.02, "kind": "shallow donor"}]}, "structure": {"origin_choice": 2, "cell": {"a": 15.249}, "sites": [["Ge", "8a", 0.125, 0.125, 0.125], ["Ge", "32e", 0.2169, 0.2169, 0.2169], ["Ge", "96g", 0.0674, 0.0674, 0.3704]], "relaxed_in": "r²SCAN", "starting_structure": "a calculated one from the Materials Project"}, "ground_state": {"method": "r²SCAN", "program": "our DFT code", "energy_above_hull_meV_per_atom": 45, "magnetic_order": "none"}, "notes_on_the_results": {"notes": ["VASP then ran HSE06 on two of the defect's structures and on the perfect cell, with the atoms held. Those are the states that were stable in r²SCAN or might become so, and the hybrid hasn't tested any other charge. The valence-band top is the perfect cell's highest level, moved by r²SCAN's step from its k-point to the true top, and the gap of 1.4 eV is HSE06's by our DFT code.", "As the Fermi level rises through the gap, the defect's charge goes from +1 to 0. (+1/0) is shallow: no deeper state of its electron was found, and a hydrogen-like model with a calculated band mass of 0.2 free-electron masses binds it by roughly 0.02 eV. No negative state was found to be stable in the gap.", "Counting from the valence-band top, the study from r²SCAN's energies, in the same gap, has (+1/0) shallow, about 0.02 eV from the conduction-band bottom by a hydrogen-like model.", "At a charge of +1, it has 20 Ge at 3.28 to 3.67 Å.", "The remaining notes are on the crystal's structure and ground state.", "Another structure of this formula, a measured one (COD 9011999) in space group Fd-3m too but with its atoms arranged differently, lies 44 meV per atom below the crystal.", "At its size, the gap in r²SCAN is typically 20 to 40% too narrow, by our tests, and can be under half the real one."]}, "run_times": {"this_property": ["Our DFT code, r²SCAN single point (34 atoms, 16 k-points): 17 s on 4 vCPUs (AMD EPYC).", "Our DFT code, HSE06 single point with band energies (34 atoms, 16 k-points, bands at 1 k-point): 1.9 min on 32 vCPUs (AMD EPYC).", "Our DFT code, r²SCAN single point with band energies (34 atoms, 3×3×3 k-mesh, bands at 4 k-points): 10 s on 16 vCPUs (AMD EPYC).", "Our DFT code, r²SCAN DFPT Γ-point phonons, permittivity and Born charges with their ground state (34 atoms, 3×3×3 k-mesh, 4×4×4 k-mesh for the density and further k-points of its own for the field's response): 4.8 min on 16 vCPUs (AMD EPYC).", "pydefect, finite-size charge corrections, 6 runs: 2 to 3 s each on 4 vCPUs (AMD EPYC), summing to 17 s.", "Its runs, timed or not, include those on the perfect crystal, and the semilocal search for the defect's structures."]}}